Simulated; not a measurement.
{"formula": "Na2BeGeS4", "space_group": "I-4", "property": "refractive index and optical absorption", "method": {"name": "r²SCAN by independent particles, moved to HSE06's gap, without excitons, local fields, phonons or spin–orbit coupling", "program": "dft", "known_error": "In our tests on 54 crystals with direct gaps over 1.2 eV, it missed the refractive index measured below the gap by 3% on average, while Abbe numbers were about a quarter too high, and absorption near the edge was often only half the measured."}, "notes": ["The remaining notes are on the crystal's structure and ground state.", "The gap in r²SCAN is typically 20 to 30% too narrow, by our tests."], "structure": {"cell": {"a": 6.226, "c": 8.548}, "sites": [["Na", "2a", 0, 0, 0], ["Na", "2c", 0, 0.5, 0.25], ["Be", "2b", 0, 0, 0.5], ["Ge", "2d", 0, 0.5, 0.75], ["S", "8g", 0.1717, 0.2476, 0.6147]], "relaxed_in": "r²SCAN", "starting_structure": "a calculated one from the Alexandria database"}, "values": {"refractive_index_at_long_wavelengths": 2.14, "electronic_permittivity": 4.58, "refractive_index_at_589_nm": 2.23, "refractive_index_at_589_nm_by_polarisation": {"across c": 2.24, "along c": 2.19}, "birefringence_at_long_wavelengths": 0.056, "birefringence_at_589_nm": 0.057, "abbe_number": 19, "onset_of_direct_absorption_at_1_per_μm_eV": 4.18, "onset_above_band_gap_eV": 0.15, "onset_of_direct_absorption_at_10_per_μm_eV": 4.43, "direct_absorption_at_589_nm_per_μm": 0, "efficiency_of_an_ideal_solar_cell_0.5_μm_thick_by_direct_absorption_percent": 0.0}, "ground_state": {"method": "r²SCAN", "program": "dft", "energy_above_hull_meV_per_atom": 18, "magnetic_order": "none"}, "notes_on_the_results": {"notes": ["Every transition is moved up by 0.55 eV, which makes the least direct gap 4.10 eV, as in HSE06. The band gap in HSE06 is 4.03 eV, and without phonons nothing is absorbed between the two.", "The transition across r²SCAN's least direct gap, at Γ, is allowed: its Kane energy 2|p|²/m is 2.63 eV, as a mean over polarisations (0.00 across c and 7.9 along c).", "Some polarisation reaches 1 per μm at 4.12 eV, and at 4.28 eV all of them do, a spread of 0.16 eV. By axis, it is first reached at 4.28 eV across c and 4.12 eV along c.", "Up to 11 eV, the mean ε₂, smoothed by 0.1 eV, has peaks of 5.1 at 4.7 eV, 8.7 at 6.2 eV and 8.8 at 7.5 eV.", "The onsets share the error of HSE06's gap. In our tests on crystals other than halides to which it gave 4 to 6 eV, HSE06 missed 14 measured band gaps by 0.4 eV on average, nearly always too narrow, and 28 edges of absorption by as much, either way."]}, "run_times": {"this_property": ["HSE06 single point with band energies (8 atoms, 3×3×3 k-mesh, bands at 7 k-points): 7 s on 16 vCPUs (Intel Xeon).", "r²SCAN single point with independent-particle optics (8 atoms, 5×5×5 k-mesh, 62 bands, k·p interpolation between the k-points): 23 s on 4 vCPUs (Intel Xeon).", "r²SCAN single point with independent-particle optics (8 atoms, 5×5×5 k-mesh, 1 k-point for the optics, 18 empty bands): 9 s on 4 vCPUs (Intel Xeon).", "Together these used 4.0 vCPU-minutes."]}}